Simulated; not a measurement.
{"formula": "NaClO3", "space_group": "P2_13", "property": "the thermal expansion, the Grüneisen parameter, and the volume and bulk modulus when warm", "method": {"name": "quasi-harmonic phonons, starting from the crystal as relaxed in r²SCAN", "program": "The DFT code; the learned potential PET-OMAD; the learned potential PET-MAD; the learned potential PET-OMat", "settings": {"functional": "PBEsol", "axes": false}, "run_in": "PBEsol", "by_quantity": ["bulk modulus: PBEsol, Reuss's bound at 300 K, on the crystal relaxed again in that", "Grüneisen parameter, linear thermal expansion: PBEsol, quasi-harmonic to first order, at 300 K, on the crystal relaxed again in that", "heat capacity: PBEsol, quasi-harmonic to first order, at constant pressure, with the electrons' part, if any, at 300 K, on the crystal relaxed again in that"], "in_general": "Phonons at a few wavevectors are calculated with the crystal pulled and pushed, after relaxing it in the chosen functional. Grüneisen's relation gives the expansion, at the volume of 0 K. Further anharmonicity and magnetic disorder are left out. For 50 simple crystals at 300 K, PBEsol and r²SCAN were typically 5–10% off measurement, and one time in ten a quarter off (Adachi, 2009; Corruccini and Gniewek, 1961; others). The DFT code gives the forces and stresses. Our own scripts take the compliance and the phonons by finite differences, and sum over the modes. Learned potentials, on structures that they relaxed, usually guide the choice of wavevectors and swelling.", "caveats": ["Learned potentials only chose its wavevectors and screened its stability.", "Here the full approximation takes each frequency as a straight line in the strain. In our test on seven cubic crystals, a fifth to a third of its rise over the first-order value came from that simplification.", "This first-order formula was chosen here over the full quasi-harmonic one because it matched measured expansions better, and this crystal may have been among those compared."]}, "caution": "Some of these results are doubtful; see the notes after them.", "values": {"mean_linear_thermal_expansion_at_300_K_by_PBEsol_in_10⁻⁶/K": 43.7, "mean_linear_thermal_expansion_from_300_to_1000_K_by_PBEsol_in_10⁻⁶/K": null, "mean_Grüneisen_parameter_at_300_K_by_PBEsol": 1.46, "thermal_pressure_coefficient_at_300_K_by_PBEsol_in_MPa/K": 3.13, "Reuss_bulk_modulus_at_300_K_by_PBEsol_in_GPa": "20.2 (and 26.0 at 0 K without vibrations)", "heat_capacity_at_constant_pressure_at_300_K_by_PBEsol_in_J/(K·mol_of_atoms)": 19.8, "volume_at_300_K_with_vibrations_by_PBEsol_in_Å³_per_atom": "14.87 (and 14.23 without them)", "mean_linear_thermal_expansion_at_300_K_in_the_full_quasi-harmonic_approximation_by_PBEsol_in_10⁻⁶/K": null, "share_of_the_positive_part_of_the_expansion_at_300_K_that_modes_with_a_negative_Grüneisen_parameter_cancel_by_PBEsol_in_%": 0}, "structure": {"cell": {"a": 6.539}, "sites": [["Na", "4a", 0.0692, 0.0692, 0.0692], ["Cl", "4a", 0.4152, 0.4152, 0.4152], ["O", "12b", 0.0007, 0.1993, 0.4063]], "relaxed_in": "r²SCAN", "starting_structure": "a measured one from the Crystallography Open Database"}, "notes_on_the_results": {"notes": ["Thermal expansion, quasi-harmonic to first order, in the DFT code with PBEsol, after relaxing the crystal again in that method, to 14.23 Å³ per atom. The phonons are frozen waves at 2 special wavevectors, in supercells of up to 40 atoms, with the crystal pulled and pushed by up to 0.8%. As a check, a set that samples the zone more coarsely (one special wavevector, in a supercell of 40 atoms) gives a mean coefficient of 45.4 × 10⁻⁶/K and a mean Grüneisen parameter of 1.51. Both sets were chosen by the learned potentials PET-OMAD and PET-OMat, which give 45.0 and 51.7 × 10⁻⁶/K for the mean coefficient, on structures that the potentials relaxed and DFT didn't.", "At 300 K the mean linear coefficient is 43.7 × 10⁻⁶/K. The mean coefficient is 31.6 at 100 K, 41.1 at 200 K and 44.8 at 400 K. By 500 K its mean length has changed by over 1.7%, beyond which this first-order theory isn't trusted. At face value, and if the crystal stays solid, it gives 45.3 at 500 K, 45.9 at 700 K, 46.2 at 1000 K, 46.3 at 1300 K and an average of 45.6 from 300 to 1000 K, which isn't counted as a result. The modes and the stiffness are kept as at 0 K, so a real crystal's coefficient usually rises further when hot.", "At 300 K the coefficient is the mean Grüneisen parameter, 1.46, times the heat capacity, 2.15 J/(K cm³), over three times the bulk modulus, 23.9 GPa by Reuss's bound, all at the volume that zero-point motion gives at 0 K. The first two multiply to the thermal pressure coefficient, by which the pressure rises at fixed volume: 3.13 MPa/K. The full quasi-harmonic approximation, which lets the crystal soften as it swells, gives 64.2 × 10⁻⁶/K, which differs by over 15%, and so isn't counted as a result. In our test on alkali halides it was, in PBEsol, 30 to 60% above measurement, and in r²SCAN 10 to 25%, while the first-order value was within 10% in both. Here the full approximation takes each frequency as a straight line in the strain. In our test on seven cubic crystals, a fifth to a third of its rise over the first-order value came from that simplification.", "The lowest third of the modes, at 95 cm⁻¹ on average and with 58% of their kinetic energy on O, have a Grüneisen parameter of 1.42, and add 18.6 × 10⁻⁶/K to the mean coefficient. For the middle third (230 cm⁻¹, 51% on O) those are 2.06 and 24.4, and for the highest (780 cm⁻¹, 71% on O) 0.14 and 0.7. In the coarser set of wavevectors the parameters differ from these by up to 0.22, and the frequencies by up to 4%. No mode at these wavevectors has a negative Grüneisen parameter.", "Zero-point motion changes the static crystal's volume by +1.60%, and warming to 300 K by a further +2.88%, which makes 14.87 Å³ per atom. That takes the bulk modulus from the static crystal's 26.0 GPa to 20.2. The heat capacity at 300 K is 18.7 J/(K·mol of atoms) at constant volume, and 19.8 at constant pressure.", "The calculated modes' frequencies follow, in cm⁻¹ at the volume of 0 K, with each one's Grüneisen parameter under an even pressure in brackets. At X, which stands for 50.0% of the zone: 2 × 49 (0.94), 2 × 52 (0.92), 2 × 72 (0.44), 2 × 90 (1.44), 2 × 97 (2.64), 2 × 102 (1.18), 2 × 103 (1.45), 2 × 120 (1.05), 2 × 121 (1.45), 2 × 128 (1.67), 2 × 135 (2.33), 2 × 147 (2.49), 2 × 171 (2.08), 2 × 175 (2.70), 2 × 180 (2.89), 2 × 185 (2.69), 2 × 189 (2.43), 2 × 203 (2.12), 2 × 453 (0.15), 2 × 453 (0.17), 2 × 457 (0.17), 2 × 459 (0.17), 2 × 593 (0.14), 2 × 598 (0.16), 2 × 919 (0.06), 2 × 923 (0.07), 2 × 939 (0.08), 2 × 956 (0.09), 2 × 962 (0.10), 2 × 997 (0.11). At M, which stands for 50.0% of the zone: 2 × 68 (1.41), 2 × 68 (0.61), 2 × 81 (1.84), 2 × 83 (1.59), 2 × 94 (0.97), 2 × 99 (1.58), 2 × 112 (1.92), 2 × 114 (1.44), 2 × 118 (1.98), 2 × 125 (1.88), 2 × 134 (2.34), 2 × 149 (2.32), 2 × 173 (2.37), 2 × 178 (2.27), 2 × 181 (2.22), 2 × 184 (2.61), 2 × 191 (2.75), 2 × 204 (1.81), 2 × 452 (0.15), 2 × 453 (0.17), 2 × 458 (0.18), 2 × 459 (0.18), 2 × 594 (0.14), 2 × 598 (0.16), 2 × 918 (0.06), 2 × 922 (0.07), 2 × 938 (0.09), 2 × 943 (0.09), 2 × 974 (0.10), 2 × 996 (0.12).", "In DFT the crystal is stable at the wavevectors that were calculated, near the volume that zero-point motion gives it. It is stable throughout the zone in the learned potentials PET-OMAD and PET-OMat, on structures that the potentials relaxed and DFT didn't. But in the learned potential PET-MAD, which relaxes the structure in place of DFT, the crystal has an imaginary mode of 30i cm⁻¹ at rest or under a slight strain. None of the distortions that DFT tried, frozen in with nothing relaxed, lowers its energy noticeably. If it has a very soft mode after all, DFT's wavevectors miss what that adds. Left out are defects, melting and other changes of phase, and any anharmonicity beyond the modes' shift with strain."], "on_the_method": {"caveats": ["In DFT the crystal is stable at the wavevectors that were calculated, near the volume that zero-point motion gives it. It is stable throughout the zone in the learned potentials PET-OMAD and PET-OMat, on structures that the potentials relaxed and DFT didn't. But in the learned potential PET-MAD, which relaxes the structure in place of DFT, the crystal has an imaginary mode of 30i cm⁻¹ at rest or under a slight strain.", "The full quasi-harmonic approximation, which lets the crystal soften as it swells and here, as a simplification, takes each frequency as a straight line in the strain, gives 64.2 × 10⁻⁶/K, which differs by over 15%, and so isn't counted as a result. In our test on alkali halides it was, in PBEsol, 30 to 60% above measurement, and in r²SCAN 10 to 25%, while the first-order value was within 10% in both."]}}, "run_times": {"this_calculation": ["PBEsol single point, 83 runs: from 2 s (20 atoms, 32 k-points) to 17 s (40 atoms, 16 k-points) on 4 vCPUs (AMD EPYC), summing to 17 min.", "PBEsol single point, 10 runs (40 atoms, 3×3×3 k-mesh): 7 to 15 s each on 16 vCPUs, summing to 89 s.", "PBEsol relaxation (20 atoms, 32 k-points, 4 steps): 8 s on 4 vCPUs (AMD EPYC).", "The learned potential PET-OMAD, relaxation, and quasi-harmonic phonons in supercells (20-atom unit cell): 1.9 min on 4 vCPUs (Intel Xeon).", "The learned potential PET-MAD, relaxation, and quasi-harmonic phonons in supercells (20-atom unit cell): 2.5 min on 4 vCPUs (Intel Xeon).", "The learned potential PET-OMat, relaxation, and quasi-harmonic phonons in supercells (20-atom unit cell): 97 s on 4 vCPUs (Intel Xeon).", "The learned potential PET-MAD, search for soft phonons and shears in small supercells, with nothing relaxed (20-atom unit cell, 4 irreducible q-points): 34 s on 4 vCPUs (Intel Xeon).", "The learned potential PET-OMat, search for soft phonons and shears in small supercells, with nothing relaxed (20-atom unit cell, 4 irreducible q-points): 25 s on 4 vCPUs (Intel Xeon).", "Together these used 2.0 vCPU-hours."]}}